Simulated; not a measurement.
{"formula": "Co5ZnGa4", "space_group": "P4/mmm", "property": "magnetic ground state among collinear orders", "method": {"name": "r²SCAN", "program": "dft", "known_error": "On metals of V to Ni other than oxides and halides in our tests, it told rightly whether a magnet has a net moment or is an antiferromagnet in 82 of 96, made strong magnets' net moments 14% too large on average, and gave moments to 13 of 22 that have no magnetic order. Its competing phases and elements may have used any of our builds. Put on one zero, their energies agreed within 0.13 meV per atom in nine of ten, but about one magnetic run in fifty ended in another state."}, "notes": ["The moments are spins alone, and a site's is that within a sphere whose radius is about 0.4 of its atom's shortest bond.", "A label such as Co1 counts that element's sites, in the structure's order.", "r²SCAN puts the magnetic metals Cr, Fe and Co too low in energy beside many of their compounds, so one that has been made can seem unstable, most of all where that element is among its competing phases.", "Plain r²SCAN's moments in the antiferromagnetic metals that we tested were about right where the measured ones are large, but 1 to 2 μB too high where those are about 2 μB or less. Plain r²SCAN also gives moments, small or large, to many metals that have no magnetic order."], "caution": "Some of these results are doubtful; see the notes after them.", "values": {"magnetic_order": "antiferromagnetic", "kind_of_order_is_decided_in_this_method": true, "net_moment_μB_per_formula_unit": 0.0, "site_moments_μB": {"Co1": [0.79, -0.79], "Co2": [0.8, -0.8], "Co3": [1.02, -1.02]}, "list_of_orders": [{"order": "the ground state's order (spins opposed in all of the Co2–Co3 pairs at 2.79 Å, all of the Co1–Co2 pairs at 2.81 Å, half of the Co1–Co1 pairs at 2.86 Å, half of the Co3–Co3 pairs at 2.86 Å and all at 2.89 Å)", "energy_meV_per_magnetic_atom": -23}, {"order": "spins opposed in all of the Co2–Co3 pairs at 2.79 Å, none of the Co1–Co2 pairs at 2.81 Å, half of the Co1–Co1 pairs at 2.86 Å, half of the Co3–Co3 pairs at 2.86 Å and all at 2.89 Å", "energy_meV_per_magnetic_atom": -17.6}, {"order": "spins opposed in all of the Co2–Co3 pairs at 2.79 Å, all of the Co1–Co2 pairs at 2.81 Å, none of the Co1–Co1 pairs at 2.86 Å, none of the Co3–Co3 pairs at 2.86 Å and all at 2.89 Å (0.4 to 0.7 μB on Co)", "energy_meV_per_magnetic_atom": -16.8}, {"order": "spins opposed in all of the Co2–Co3 pairs at 2.79 Å, none of the Co1–Co2 pairs at 2.81 Å, none of the Co1–Co1 pairs at 2.86 Å, none of the Co3–Co3 pairs at 2.86 Å and none at 2.89 Å (0.4 μB on Co)", "energy_meV_per_magnetic_atom": 0}]}, "structure": {"cell": {"a": 2.882, "c": 14.089}, "sites": [["Co", "1a", 0, 0, 0], ["Co", "2g", 0, 0, 0.1991], ["Co", "2g", 0, 0, 0.3973], ["Zn", "1d", 0.5, 0.5, 0.5], ["Ga", "2h", 0.5, 0.5, 0.1003], ["Ga", "2h", 0.5, 0.5, 0.3019]], "relaxed_in": "r²SCAN", "starting_structure": "a calculated one from the Alexandria database"}, "ground_state": {"method": "r²SCAN", "program": "dft", "energy_above_hull_meV_per_atom": 19}, "notes_on_the_results": {"notes": ["By their coarse meshes of k-points, the list's energies can be several meV off.", "Spins are opposed in all of the Co2–Co3 pairs at 2.79 Å and in all of the Co1–Co2 pairs at 2.81 Å.", "This is the lowest state found from 29 collinear starts. The list's distances and energies, per Co, are from rougher runs with fewer k-points, on the structure relaxed from parallel spins. With the two compared states relaxed and with the full k-points, this state lies 34 meV per Co below the state that parallel spins led to. Some spins of a parallel start turned over by themselves, so there is no relaxed parallel state to compare with. The list leaves out further states, from −16.4 up.", "In its magnetic order, a distortion strains the crystal by up to 2.2%, which is averaged out in the structure that is given."]}}